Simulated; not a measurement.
{"formula": "FePTe", "space_group": "P2_1/c", "property": "effective masses", "method": {"name": "r²SCAN without spin–orbit coupling or phonons, as the bare bands' conductivity masses, averaged over each edge's carriers at 300 K", "program": "The DFT code and BoltzTraP2 26.3.1", "known_error": "We have no test on the edges of a gap that may lie between d levels, whose masses depend strongly on the functional."}, "notes": ["A carrier's mass is the harmonic mean over directions.", "The distance to the next band is the least at one k-point, among the states within 0.1 eV of the edge.", "Spin–orbit coupling on its heavy atoms can change the masses markedly.", "Coordinates of k are in the reciprocal axes of the conventional cell."], "caution": "Some of these results are doubtful; see the notes after them.", "structure": {"cell": {"a": 6.048, "b": 5.938, "c": 6.032, "beta": 113.32}, "sites": [["Fe", "4e", 0.2044, 0.0172, 0.2041], ["P", "4e", 0.139, 0.1459, 0.8376], ["Te", "4e", 0.3437, 0.6246, 0.1398]], "relaxed_in": "r²SCAN", "starting_structure": "a calculated one from the Alexandria database"}, "values": {"electron_mass_mₑ": 1.8, "electron_masses_by_direction_mₑ": {"at 7° from [10−1]": 1.4, "along b": 1.9, "at 7° from [101]": 2.3}, "electron_density_of_states_mass_mₑ": 4.3, "effective_density_of_conduction_states_at_300_K_per_cm3": 2.2e+20, "conduction_bottom_at": "zone-boundary point k = (0.5, 0.5, −0.5)", "distance_to_the_next_conduction_band_eV": 0.0, "hole_mass_mₑ": 2.0, "hole_masses_by_direction_mₑ": {"at 5° from a": 1.5, "along b": 1.8, "at 5° from the normal to the ab plane": 3.8}, "hole_density_of_states_mass_mₑ": 2.7, "effective_density_of_valence_states_at_300_K_per_cm3": 1.1e+20, "valence_top_at": "zone-boundary point k = (0.5, 0, 0)", "distance_to_the_next_valence_band_eV": 0.0}, "ground_state": {"method": "r²SCAN", "program": "dft", "energy_above_hull_meV_per_atom": 74, "magnetic_order": "none"}, "notes_on_the_results": {"notes": ["Two bands meet at the conduction bottom, to within 5 meV.", "HSE06 puts the conduction bottom near k = (0.22, 0.36, 0.17), so the electrons' masses may differ from these.", "HSE06 puts the valence top near k = (0.4, 0, −0.4), so the holes' masses may differ from these.", "The remaining notes are on the crystal's structure and ground state.", "Without spin–orbit coupling, a narrow gap in r²SCAN of a compound of Sb, Te, Hg or Tl can be too wide as well as too narrow."]}, "run_times": {"this_property": ["r²SCAN single point with band energies, 5 runs (12 atoms, 48 k-points): from 7 s (bands at 86 k-points) to 23 s (bands at 320 k-points) on 16 vCPUs (AMD EPYC), summing to 69 s.", "BoltzTraP2, band interpolation and Boltzmann transport (12 atoms, 8 bands, 607 irreducible k-points): 10 s on 4 vCPUs (AMD EPYC).", "Together these used 19 vCPU-minutes."]}}